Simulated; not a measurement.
{"formula": "Rb2PtF6", "space_group": "P-3m1", "property": "phonon spectrum", "method": {"name": "harmonic phonons by finite displacements in r²SCAN", "program": "The DFT code for the forces and phonopy 4.13 for the interpolation, with our own scripts for the force constants and sums", "known_error": "In our tests of r²SCAN on insulators without moments, the highest optical frequency at Γ, without any longitudinal shift, was typically 1.3% from the measured one (91 crystals) and the entropy at 298 K 1.2% (62), with nine in ten within about 6 and 4%, but one soft polar mode was 30% too low."}, "notes": ["The force constants are from frozen waves at 6 distinct wavevectors, on a superlattice that is at least 11 Å across.", "The LO–TO splitting is from Born charges and ε∞ found by perturbation theory with r²SCAN.", "The optical frequencies at Γ are without the shift of the longitudinal modes.", "The sums over the modes are given whether or not the crystal survives to each temperature, and leave out anharmonicity and thermal expansion.", "An instability between the calculated wavevectors could be missed, as could a weak one to a uniform strain.", "The Debye temperature is that of a Debye spectrum with the same mean frequency, and can lie far from the usual one, which rests on the sound waves.", "The dispersion's lines are in the reciprocal axes of the conventional cell, and run from Γ up to the wave that doubles the primitive cell. A point with * is interpolated, which is least sure for the lowest branches, and can make a real mode imaginary. At ζ = 0 the longitudinal modes have their shift for that direction.", "The values leave out spin–orbit coupling.", "The remaining notes are on the crystal's structure and ground state.", "In our tests on compounds of Rh, Ir, Pd, Pt or Au with oxygen or a halogen, the gap in r²SCAN was typically 30 to 50% narrower than HSE06's, which may itself be too wide.", "With spin–orbit coupling a gap in r²SCAN is usually too narrow, so it needn't be nearer the real one than the gap without."], "values": {"has_imaginary_modes": false, "highest_frequency_cm-1": 604, "optical_frequencies_at_gamma_cm-1": [76, 78, 85, 85, 92, 93, 93, 95, 95, 206, 206, 215, 241, 241, 248, 257, 275, 275, 560, 560, 562, 564, 564, 586], "highest_longitudinal_frequency_at_gamma_cm-1": 604, "frequencies_at_zone_boundary_cm-1": {"M": [41, 46, 61, 64, 70, 80, 84, 92, 102, 105, 108, 109, 198, 212, 218, 237, 239, 244, 263, 276, 282, 547, 560, 564, 571, 585, 602], "A": [43, 43, 71, 72, 72, 83, 92, 92, 95, 96, 96, 104, 194, 216, 216, 226, 226, 253, 266, 280, 280, 554, 554, 565, 565, 586, 595], "L": [50, 57, 66, 68, 82, 83, 86, 94, 98, 99, 104, 118, 178, 209, 222, 227, 228, 259, 260, 280, 291, 554, 561, 565, 572, 574, 584]}, "dispersion_cm-1": {"(ζ, 0, 0)": {"ζ = 0": [0, 0, 0, 76, 78, 85, 85, 91, 93, 95, 95, 126, 206, 206, 215, 241, 241, 248, 257, 275, 281, 559, 562, 564, 564, 586, 604], "ζ = 1/4*": [25, 28, 51, 70, 74, 76, 85, 90, 98, 101, 104, 120, 202, 212, 214, 239, 242, 245, 261, 275, 282, 553, 559, 565, 569, 585, 603], "ζ = 1/2": [41, 46, 61, 64, 70, 80, 84, 92, 102, 105, 108, 109, 198, 212, 218, 237, 239, 244, 263, 276, 282, 547, 560, 564, 571, 585, 602]}, "(ζ, ζ, 0)": {"ζ = 0": [0, 0, 0, 76, 78, 85, 85, 91, 93, 95, 95, 126, 206, 206, 215, 241, 241, 248, 257, 275, 281, 559, 562, 564, 564, 586, 604], "ζ = 1/3*": [42, 60, 60, 64, 69, 69, 94, 94, 102, 102, 108, 109, 207, 207, 212, 240, 240, 240, 264, 279, 279, 545, 560, 560, 585, 589, 589], "ζ = 1/2": [41, 46, 61, 64, 70, 80, 84, 92, 102, 105, 108, 109, 198, 212, 218, 237, 239, 244, 263, 276, 282, 547, 560, 564, 571, 585, 602]}, "(0, 0, ζ)": {"ζ = 0": [0, 0, 0, 76, 85, 85, 91, 93, 93, 95, 95, 110, 206, 206, 215, 241, 241, 256, 257, 275, 275, 559, 559, 564, 564, 586, 601], "ζ = 1/4": [27, 27, 45, 79, 81, 81, 92, 92, 96, 96, 98, 106, 203, 209, 209, 236, 236, 256, 262, 277, 277, 557, 557, 565, 565, 586, 598], "ζ = 1/2": [43, 43, 71, 72, 72, 83, 92, 92, 95, 96, 96, 104, 194, 216, 216, 226, 226, 253, 266, 280, 280, 554, 554, 565, 565, 586, 595]}}, "density_of_states": {"bin_width_cm-1": 40, "percent_of_modes": [2, 17, 25, 0, 3, 15, 11, 4, 0, 0, 0, 0, 0, 6, 16, 0]}, "mean_frequency_cm-1": 243, "mean_frequency_by_element_cm-1": {"Rb": 82, "Pt": 187, "F": 306}, "debye_temperature_of_the_mean_frequency_K": 466, "widest_gap_cm-1": 254, "branch_groups": [{"branches": 12, "range_cm-1": [0, 126], "kinetic_energy_percent": {"Rb": 50, "F": 33, "Pt": 17}}, {"branches": 7, "range_cm-1": [177, 266], "kinetic_energy_percent": {"F": 98}}, {"branches": 2, "range_cm-1": [275, 291], "kinetic_energy_percent": {"F": 87, "Pt": 13}}, {"branches": 6, "range_cm-1": [545, 604], "kinetic_energy_percent": {"F": 90}}], "zero_point_energy_meV_per_atom": 45.1, "vibrational_free_energy_meV_per_atom": {"50 K": 44, "100 K": 40, "200 K": 22, "298 K": -6, "600 K": -131, "1000 K": -355}, "vibrational_entropy_J_per_K_mol_atoms": {"50 K": 4.7, "100 K": 11.9, "200 K": 23.1, "298 K": 31.2, "600 K": 47.2, "1000 K": 59.6}, "isochoric_heat_capacity_J_per_K_mol_atoms": {"50 K": 7.6, "100 K": 13.3, "200 K": 18.9, "298 K": 21.4, "600 K": 23.9, "1000 K": 24.5}, "isochoric_specific_heat_at_298_K_J_per_g_K": 0.402, "mean_on_site_force_constant_N_per_m": {"Rb": 36, "Pt": 858, "F": 143}, "rms_displacement_along_one_axis_at_298_K_Å": {"Rb": 0.134, "Pt": 0.105, "F": 0.144}, "rms_displacement_along_one_axis_at_0_K_Å": {"Rb": 0.051, "Pt": 0.034, "F": 0.069}, "rms_displacement_by_axis_at_298_K_Å": {"Rb": {"c": 0.141, "perpendicular to c": 0.13}, "Pt": {"c": 0.113, "perpendicular to c": 0.1}, "F": {"c": 0.151, "perpendicular to c": 0.14}}}, "structure": {"cell": {"a": 5.95, "c": 4.769}, "sites": [["Rb", "2d", "1/3", "2/3", 0.2891], ["Pt", "1a", 0, 0, 0], ["F", "6i", 0.1589, 0.8411, 0.7785]], "relaxed_in": "r²SCAN", "starting_structure": "a calculated one from the Materials Project"}, "ground_state": {"method": "r²SCAN", "program": "dft", "energy_above_hull_meV_per_atom": 0, "magnetic_order": "none"}, "notes_on_the_results": {"notes": ["The zone's boundary is listed only where a wave doubles the cell. The softest mode there has 59% of its kinetic energy on Pt and 32% on F, and moves the atoms mostly along c."]}, "run_times": {"this_property": ["r²SCAN single point, 9 runs (9 atoms, 144 k-points): 6 to 12 s each on 4 vCPUs (AMD EPYC), summing to 1.7 min.", "r²SCAN single point, 34 runs: from 8 s (18 atoms, 72 k-points) to 23 s (36 atoms, 36 k-points) on 16 vCPUs (AMD EPYC), summing to 7.8 min.", "r²SCAN DFPT permittivity and Born charges with their ground state (9 atoms, 80 k-points, further k-points of its own for the field's response): 15 s on 4 vCPUs (AMD EPYC).", "phonopy, phonon spectrum and thermal properties from given force constants (9 atoms): 3 s on 4 vCPUs (Intel Xeon).", "phonopy, phonon density of states from given force constants (9 atoms): 3 s on 4 vCPUs (Intel Xeon).", "phonopy, phonon dispersion from given force constants (9 atoms): 2 s on 4 vCPUs (Intel Xeon).", "Together these used 2.2 vCPU-hours."]}}